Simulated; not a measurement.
{"formula": "Sc6Zn5In", "space_group": "Immm", "property": "plasma frequency and Fermi velocity", "method": {"name": "r²SCAN", "program": "The DFT code and BoltzTraP2 26.3.1", "known_error": "In our tests on 28 metals, its plasma frequencies missed the measured ones by 13% in the median and were mostly too high, most of all in the magnets Fe and FeSn, at 1.7 and 2.6 times the measured."}, "notes": ["BoltzTraP2 interpolated the bands from 2800 irreducible k-points. The sums over the Fermi surface are at 300 K, without spin–orbit coupling. The plasma frequency is Drude's, unscreened. All electrons are taken to have one mean free path λ, which isn't calculated. Correlations that make electrons heavier are left out."], "structure": {"cell": {"a": 4.761, "b": 6.758, "c": 14.275}, "sites": [["Sc", "4g", 0, 0.2356, 0], ["Sc", "8l", 0, 0.2572, 0.3285], ["Zn", "2b", 0, 0.5, 0.5], ["Zn", "4i", 0, 0, 0.1676], ["Zn", "4j", 0.5, 0, 0.336], ["In", "2c", 0.5, 0.5, 0]], "relaxed_in": "r²SCAN", "starting_structure": "a calculated one from the Alexandria database"}, "values": {"plasma_frequency_eV": 3.32, "rms_fermi_velocity_1e5_m_per_s": 3.32, "resistivity_times_mean_free_path_1e-16_ohm_m2": 16.1, "lowest_plasma_frequency_eV": 3.13, "highest_plasma_frequency_eV": 3.47, "resistivity_times_mean_free_path_along_best_axis_1e-16_ohm_m2": 14.9, "resistivity_times_mean_free_path_along_worst_axis_1e-16_ohm_m2": 17.3}, "ground_state": {"method": "r²SCAN", "program": "dft", "energy_above_hull_meV_per_atom": 6, "magnetic_order": "none"}, "notes_on_the_results": {"notes": ["The plasma frequency is 3.47 eV along a, 3.35 along c and 3.13 along b, with a root mean square of 3.32.", "The resistivity times λ is 14.9 × 10⁻¹⁶ Ω m² along a, 16.2 along c and 17.3 along b, with a harmonic mean of 16.1."]}, "run_times": {"this_property": ["r²SCAN single point with band energies, 10 runs (12 atoms, 192 k-points): from 15 s (bands at 65 k-points) to 1.9 min (bands at 1,400 k-points) on 16 vCPUs, summing to 8.8 min.", "BoltzTraP2, band interpolation and Boltzmann transport, 5 runs (12 atoms): from 3 s (7 bands, 65 irreducible k-points) to 43 s (8 bands, 2,800 irreducible k-points) on 4 vCPUs (Intel Xeon), summing to 63 s.", "Together these used 2.4 vCPU-hours."]}}